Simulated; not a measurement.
{"formula": "RbH", "space_group": "Fm-3m", "property": "band gap under pressure", "method": {"name": "r²SCAN+rVV10, from cells of slightly less and more volume with the shape and atoms relaxed, at 0 K", "program": "dft", "known_error": "In our tests of r²SCAN on nine mostly stiff crystals without moments, the gap's dE/d ln V was on average 1.0 eV from the measured one and its dE/dP 7 meV per GPa, though a soft crystal's error per GPa can be many times that."}, "notes": ["The remaining notes are on the crystal's structure and ground state.", "The gap in r²SCAN+rVV10 is typically 20 to 30% too narrow, by our tests."], "caution": "Some of these results are doubtful; see the notes after them.", "values": {"gap_slope_with_pressure_meV_per_GPa": -45.0, "gap_slope_with_log_volume_eV": 0.58, "least_direct_gap_slope_with_log_volume_eV": 0.58, "hydrostatic_bulk_modulus_GPa": 12.8}, "structure": {"cell": {"a": 5.948}, "sites": [["Rb", "4a", 0, 0, 0], ["H", "4b", 0.5, 0.5, 0.5]], "relaxed_in": "r²SCAN+rVV10", "starting_structure": "a measured one, of the deuterated compound, from the Crystallography Open Database"}, "measured": ["The measured bulk modulus is 10 GPa, by high-pressure x-ray diffraction (quoted by Gulebaglan et al., International Journal for Simulation and Multidisciplinary Design Optimization, 2015).", "A bulk modulus that is fitted to volumes under pressure depends on how fast the fit lets it rise with pressure, and can be off by several per cent. At room temperature it also tends to lie below its value at 0 K."], "ground_state": {"method": "r²SCAN+rVV10", "program": "dft", "energy_above_hull_meV_per_atom": 0, "band_gap_eV": 3.24, "magnetic_order": "none"}, "notes_on_the_results": {"notes": ["With 2% less and more volume (steps of 0.02 in ln V), and the shape and atoms relaxed, the pressure changes by +0.27 and −0.25 GPa, which is a bulk modulus of 12.8 GPa.", "The r²SCAN+rVV10 gap changes by −12 meV when squeezed and by +11 meV when stretched, so dE/d ln V is 0.58 eV and dE/dP is −45.0 meV per GPa.", "The gap stays direct, so the least direct gap has nearly the same slope.", "A slope of under 1 eV in the volume is within the method's error, so even its sign is unsure.", "The remaining notes are on the crystal's structure and ground state.", "Learned potentials relaxed some other structures of this formula and put them higher, and DFT didn't calculate them, so one may still be lower."]}, "run_times": {"this_property": ["r²SCAN+rVV10 relaxation in a fixed cell, 3 runs (2 atoms, 9×9×9 k-mesh, 1 step): 5 s each on 4 vCPUs (AMD EPYC), summing to 15 s.", "r²SCAN+rVV10 single point with band energies, 3 runs (2 atoms, 6×6×6 k-mesh, bands at 34 k-points): 4 to 5 s each on 4 vCPUs (AMD EPYC), summing to 14 s.", "Together these used 1.9 vCPU-minutes."]}}